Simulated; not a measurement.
{"formula": "Na2UPu2S6", "space_group": "C2/m", "property": "electric field gradients and quadrupole couplings", "method": {"name": "r²SCAN+rVV10", "program": "dft", "known_error": "In our tests on 74 crystals, none a known magnet or with a U, 83 quadrupole couplings lay typically 10% from the measured ones, but small ones can be far off, and in four salts with nearly degenerate d orbitals Fe's Mössbauer splittings were mostly 1.6 to 3 times too large."}, "notes": ["The gradients are for atoms at rest. Vzz is the tensor's principal value of largest size. A coupling is the size of eQVzz/h, for the isotope's tabulated quadrupole moment Q (Stone, IAEA, INDC(NDS)-0833, 2021). A site's number counts its element's sites in the structure's order.", "Spin–orbit coupling is left out, which can move the gradients at and beside U and Pu. In our tests it moved some heavy elements' by next to nothing, and Bi's in Bi₂Se₃ by over half.", "The gradients are those of the magnetic state, whose order, uneven filling of the orbitals or slight distortion can give a site a gradient or an asymmetry that the structure's symmetry forbids. Where it makes a site's atoms differ, the largest is given. An NQR line leaves out the hyperfine field of that order, which would split it.", "The remaining notes are on the crystal's structure and ground state.", "A partly filled 5f shell has several states in r²SCAN, and a calculation can end in one that is up to 0.1 eV per atom above the lowest, with another gap and another ranking of the magnetic orders.", "The ground state's moments on uranium and plutonium are the spins alone, without the orbital moments that spin–orbit coupling brings. The real moments on uranium and plutonium, and their order, may be quite different, or they may vanish.", "r²SCAN puts the filled 5f levels of uranium and plutonium too high and the empty ones too low, so the real gap may be much wider than r²SCAN's.", "r²SCAN+rVV10 can choose the wrong magnetic order, or give one to a crystal that really has none."], "caution": "The crystal's structure or ground state is in some doubt; see the notes after the results.", "structure": {"cell": {"a": 7.059, "b": 12.153, "c": 6.864, "beta": 109.84}, "sites": [["Na", "4g", 0, 0.1698, 0], ["U", "2c", 0, 0, 0.5], ["Pu", "4h", 0, 0.3364, 0.5], ["S", "4i", 0.2461, 0, 0.2706], ["S", "8j", 0.2355, 0.1644, 0.7251]], "relaxed_in": "r²SCAN+rVV10", "starting_structure": "a calculated one from the Alexandria database"}, "values": {"sites": {"Na": {"Vzz_1e21_V_per_m2": -0.123, "asymmetry": 0.24, "Vzz_axis": "at 17° to its shortest bond (to S)", "isotope": "23Na", "quadrupole_coupling_size_MHz": 0.31, "highest_NQR_line_MHz": 0.156}, "U": {"Vzz_1e21_V_per_m2": null}, "Pu": {"Vzz_1e21_V_per_m2": null}, "S1": {"Vzz_1e21_V_per_m2": -1.37, "asymmetry": 0.26, "isotope": "33S", "quadrupole_coupling_size_MHz": 2.29, "highest_NQR_line_MHz": 1.16}, "S2": {"Vzz_1e21_V_per_m2": -0.69, "asymmetry": 0.71, "isotope": "33S", "quadrupole_coupling_size_MHz": 1.17, "highest_NQR_line_MHz": 0.63}}}, "ground_state": {"method": "r²SCAN+rVV10", "program": "dft", "energy_above_hull_meV_per_atom": 63, "magnetic_order": "ferromagnetic", "kind_of_order_is_decided_in_this_method": false}, "notes_on_the_results": {"notes": ["In 10²¹ V/m², Vzz comes out as +17.8 (asymmetry 0.77) at U and +17.9 (asymmetry 0.22) at Pu. That isn't given as a value, since the f shell may be partly filled, and this calculation can't be relied on for which of its orbitals are filled.", "The remaining notes are on the crystal's structure and ground state.", "The magnetic order is undecided, since the lowest states are too close to rank with confidence.", "The gap depends on the order: in r²SCAN+rVV10 and on the same k-points, another state, with opposed spins and no net moment, has a gap that is 0.50 eV wider."]}, "run_times": {"this_property": ["r²SCAN+rVV10 single point with electric field gradients (11 atoms, 180 k-points, spin-polarised): 2.6 min on 16 vCPUs (Intel Xeon)."]}}